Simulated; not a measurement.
{"formula": "C9H7AgN2", "space_group": "P2_1", "property": "point defect", "of": {"defect": "S on N's site", "site": ["N", "2a", 0.0244, 0.5118, 0.2871]}, "method": {"name": "r²SCAN+rVV10 supercell at one k-point, searched from several starting structures in PBEsol, relaxed in VASP, given its energies by single points in our DFT code, corrected for its size, and set against HSE06's band edges", "program": "VASP 6.6.1 for the supercells' structures, with our DFT code for their energies, our DFT code for the band edges and the permittivity, and pydefect 0.10.1 for the correction", "known_error": "Twenty donors' levels were 0.15 eV from measured ones on average, but the seven deeper than 0.1 eV were 0.4 off and the worst 1.4; formation energies were 0.5 eV off for Schottky and Frenkel pairs, nearly all in halides, and a like calculation of neutral oxygen vacancies was 0.8 eV off. All those tests but the oxygen vacancies' had VASP's energies for the supercells, and not our DFT code's. The cells weren't relaxed again in our DFT code, which would usually change the energies only slightly. A capture's relaxation and emission peak are more sensitive to that."}, "notes": ["Charges from +1 to −1 were calculated, in a supercell of 152 atoms whose images lie 11.8 Å apart. There, at one mean-value k-point, away from Γ, VASP relaxed 13 defect structures with PBEsol, and then, with r²SCAN+rVV10, the best at each charge that the defect held. A relaxation stops, often at its first step in the second functional, once it is predicted to gain under 4 meV more in the first or 8 meV in the second, and that gain is counted. One that runs out of steps may have up to 50 meV left. The size correction (after Kumagai and Oba) uses a static permittivity of 3.1 to 3.8 by axis. Of three sites it is on the one that is lowest at a charge of +1, by 0.08 and 0.16 eV in PBEsol. Its other charges were started only there, and on another site its levels may differ. Of the four sites that N has, only three were calculated.", "The remaining notes are on the crystal's structure and ground state.", "The gap in r²SCAN+rVV10 is typically 20 to 30% too narrow, by our tests."], "caution": "Some of these results are doubtful; see the notes after them.", "structure": {"cell": {"a": 9.782, "b": 6.649, "c": 12.36, "beta": 102.23}, "sites": [["Ag", "2a", 0.0096, -0.0092, 0.3781], ["Ag", "2a", 0.0511, 0.0185, 0.8836], ["C", "2a", 0.013, 0.0152, 0.1258], ["C", "2a", 0.0429, 0.0083, 0.6285], ["C", "2a", 0.1378, 0.543, 0.9105], ["C", "2a", 0.1615, 0.4717, 0.3329], ["C", "2a", 0.1748, 0.4457, 0.445], ["C", "2a", 0.1925, 0.0442, 0.6396], ["C", "2a", 0.2141, 0.6477, 0.8444], ["C", "2a", 0.2097, 0.4721, 0.0135], ["C", "2a", 0.2205, 0.9902, 0.2301], ["C", "2a", 0.2327, 0.9841, 0.1214], ["C", "2a", 0.2621, 0.1852, 0.7159], ["C", "2a", 0.2685, 0.942, 0.5725], ["C", "2a", 0.3563, 0.6834, 0.8811], ["C", "2a", 0.3511, 0.5107, 0.0507], ["C", "2a", 0.4024, 0.2287, 0.7219], ["C", "2a", 0.409, 0.9852, 0.5789], ["C", "2a", 0.4255, 0.6172, 0.9852], ["C", "2a", 0.476, 0.1305, 0.6526], ["N", "2a", 0.0244, 0.5118, 0.2871], ["N", "2a", 0.0454, 0.4695, 0.4689], ["N", "2a", 0.082, 0.01, 0.2323], ["N", "2a", 0.1019, 0.0004, 0.056], ["H", "2a", 0.1612, 0.7026, 0.7637], ["H", "2a", 0.155, 0.3825, 0.0642], ["H", "2a", 0.2049, 0.2647, 0.7689], ["H", "2a", 0.2177, 0.8254, 0.5166], ["H", "2a", 0.2384, 0.4582, 0.2825], ["H", "2a", 0.2657, 0.4117, 0.5086], ["H", "2a", 0.3, 0.9835, 0.3053], ["H", "2a", 0.3243, 0.9696, 0.0865], ["H", "2a", 0.4117, 0.7657, 0.8279], ["H", "2a", 0.4036, 0.4568, 0.1315], ["H", "2a", 0.4538, 0.3408, 0.7803], ["H", "2a", 0.4148, 0.6656, 0.343], ["H", "2a", 0.4667, 0.904, 0.5267], ["H", "2a", 0.4642, 0.1489, -0.0152]], "relaxed_in": "r²SCAN+rVV10", "starting_structure": "a measured one from the Crystallography Open Database"}, "values": {"host_band_gap_eV": 3.77, "stable_charges": [1, 0, -1], "transition_levels": [{"charges": "+1/0", "above_valence_band_eV": 1.89, "below_conduction_band_eV": 1.89}, {"charges": "0/-1", "above_valence_band_eV": 3.41, "below_conduction_band_eV": 0.36}], "formation_energy_with_fermi_level_at_valence_band_top_eV": {"+1": 0.28, "0": 2.17, "-1": 5.58}, "formation_energy_with_fermi_level_in_mid_gap_eV": 2.17, "growth_for_these_energies": {"chemical_potentials_from_elements_at_0_K_eV": {"S": -0.58, "N": -0.49}, "in_equilibrium_with": ["the phases into which the crystal would decompose, in its place", "elemental C", "solid CH₄ from the Materials Project", "solid NH₃ from the Materials Project", "solid (NH₄)₂S from OQMD"]}, "unpaired_electrons": {"+1": 0, "0": 1, "-1": 0}, "capture_of_a_carrier": {"charge_before": 0, "captures": "hole", "zero_phonon_line_eV": 1.89, "relaxation_energy_eV": 0.29, "mean_phonon_energy_meV": 103, "huang_rhys_factor": null, "classical_barrier_to_nonradiative_capture_eV": null, "emission_peak_if_radiative_eV": 1.6, "emission_width_at_300_K_eV": 0.42}}, "ground_state": {"method": "r²SCAN+rVV10", "program": "our DFT code", "energy_above_hull_meV_per_atom": 214, "magnetic_order": "none"}, "notes_on_the_results": {"notes": ["Aligned by the mean electrostatic potential, HSE06's valence-band top lies 0.34 eV below r²SCAN+rVV10's, and its conduction-band bottom 0.35 eV above r²SCAN+rVV10's, whose gap is 3.09 eV with the supercell's settings. Unless it is said below, a deep level stays put while those edges move, so its depth changes by that edge's shift.", "The formation energies and levels are from single points in our DFT code with r²SCAN+rVV10, at the same k-point, on the structures that VASP relaxed: the perfect cell's and the defect's at charges of +1, 0 and −1. The elements' energies are our DFT code's too, as the chemical potentials are. The structures, the spins, the orbitals that decide which states count and the relaxation that follows a capture are VASP's. So are r²SCAN's own gap and band edges above.", "At a charge of +1, it has 2 C at 1.71 Å, where N had 2 C at 1.36 Å, and lies 0.5 Å off the site, and one Ag atom has moved 0.9 Å away from the defect's site. At a charge of 0, with one unpaired electron and 61% of the atoms' spin on four C and one N, it has 2 C at 1.74 Å, where N had 2 C at 1.36 Å, and lies 0.6 Å off the site. At a charge of −1, it has 2 C at 1.75 to 1.78 Å, where N had 2 C at 1.36 Å, and lies 0.7 Å off the site.", "By these energies the crystal can't form from H₂ and N₂ at 1000 K and 1 bar (−0.71 eV for H and −1.03 eV for N), so, of the growths that its competing phases allow, the one that needs the least of those gases is taken, whether or not it is the best. These energies put the crystal 214 meV per atom above its competing phases of other formulas, so it is taken as level with them, which narrows the chemical potentials' range or fixes them.", "At a charge of 0 the defect can capture a hole from the valence-band top, which frees 1.89 eV. The atoms then move, by 6.2 amu^½ Å in mass-weighted distance, and give 0.29 eV to phonons, so the emission peaks at 1.60 eV. Of that relaxation, 0.05 eV is the correction for the cell's size, mostly for the ions' polarisation beyond it. The motion and its forces are only those within the cell. By the forces that set off that motion, the phonons' mean energy is 103 meV. That makes the band 0.41 eV wide at half its height in the cold, and 0.42 eV at 300 K. The classical barrier to capture and the Huang–Rhys factor are too sensitive to the small forces that were left on the initial structure to be given. Any error in HSE06's gap passes into these energies. Stiff modes rule the phonons' mean energy, and far softer ones the atoms' motion, so a Huang–Rhys factor made from that energy couldn't be trusted. In our tests in GaN, this method's emission peaks were 0.15 to 0.9 eV too low.", "No growth is in equilibrium with so unstable a crystal. Its own atoms' chemical potentials are on average 0.21 eV higher than those that are used, and one element's may be many times that, which would shift the formation energies, but not the levels. The supercell's shape and volume were held, and the strain around this S reaches its images, so the formation energies may be too high or too low.", "Only the nearest neighbours are listed, so longer bonds may be left out. HSE06 often makes so wide a gap too narrow, by a few tenths of an eV or, in the widest, by over 2 eV, so levels may lie further from one edge or both than is given, and one just inside the true gap may be missed. The edges' error also passes into the formation energies of charged states, and of those with a shallow or localised carrier.", "The remaining notes are on the crystal's structure and ground state.", "Its volume ends 9% smaller than in the measured structure from which it began. The calculation leaves out thermal and zero-point expansion."]}, "run_times": {"this_property": ["Our DFT code, r²SCAN single point, 2 runs (76 atoms): 14 s (18 k-points) and 25 s (48 k-points) on 16 vCPUs (AMD EPYC).", "Our DFT code, r²SCAN single point with band energies, 4 runs (76 atoms): from 16 s (30 k-points, bands at 4 k-points) to 39 s (18 k-points, bands at 38 k-points) on 16 vCPUs (AMD EPYC), summing to 1.9 min.", "Our DFT code, HSE06 single point with band energies (76 atoms, 8 k-points, bands at 2 k-points): 4.2 min on 32 vCPUs (AMD EPYC).", "Our DFT code, r²SCAN DFPT Γ-point phonons, permittivity and Born charges with their ground state (76 atoms, 18 k-points, further k-points of its own for the field's response): 7.0 min on 16 vCPUs (AMD EPYC).", "pydefect, finite-size charge corrections, 15 runs: 2 to 4 s each on 4 vCPUs (AMD EPYC), summing to 49 s.", "Our DFT code, r²SCAN+rVV10 single point, 4 runs (152 atoms, 1 k-point): from 74 s to 2.9 min (spin-polarised) on 4 vCPUs (Intel Xeon), summing to 7.7 min.", "Our DFT code, r²SCAN+rVV10 single point with band energies (76 atoms, 30 k-points, bands at 4 k-points): 3.4 min on 4 vCPUs (Intel Xeon).", "Its runs, timed or not, include those on the perfect crystal, and any on an element, but not those behind its hull of competing phases."]}}